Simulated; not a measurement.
{"formula": "YCuAuGa2", "space_group": "P4/nmm", "property": "electric field gradients and quadrupole couplings", "method": {"name": "r²SCAN", "program": "dft", "known_error": "These runs use's own PAW data, which differ from the ground state's."}, "notes": ["The gradients are for atoms at rest. Vzz is the tensor's principal value of largest size. A coupling is the size of eQVzz/h, for the isotope's tabulated quadrupole moment Q (Stone, IAEA, INDC(NDS)-0833, 2021). A site's number counts its element's sites in the structure's order.", "Spin–orbit coupling is left out, which can move the gradients at and beside Au. In our tests it moved some heavy elements' by next to nothing, and Bi's in Bi₂Se₃ by over half."], "caution": "Some of these results are doubtful; see the notes after them.", "structure": {"origin_choice": 2, "cell": {"a": 4.216, "c": 10.147}, "sites": [["Y", "2c", 0.25, 0.25, 0.2591], ["Cu", "2c", 0.25, 0.25, 0.6213], ["Au", "2a", 0.75, 0.25, 0], ["Ga", "2b", 0.75, 0.25, 0.5], ["Ga", "2c", 0.25, 0.25, 0.8501]], "relaxed_in": "r²SCAN", "starting_structure": "a calculated one from the Open Quantum Materials Database"}, "values": {"sites": {"Y": {"Vzz_1e21_V_per_m2": 1.96, "asymmetry": 0.0}, "Cu": {"Vzz_1e21_V_per_m2": 0.63, "asymmetry": 0.0, "isotope": "63Cu", "quadrupole_coupling_size_MHz": 3.33, "highest_NQR_line_MHz": 1.67}, "Au": {"Vzz_1e21_V_per_m2": -7.23, "asymmetry": 0.0, "Vzz_axis": "along c", "isotope": "197Au", "quadrupole_coupling_size_MHz": 95.7, "highest_NQR_line_MHz": 47.8}, "Ga1": {"Vzz_1e21_V_per_m2": -3.92, "asymmetry": 0.0, "isotope": "69Ga", "quadrupole_coupling_size_MHz": 16.2, "highest_NQR_line_MHz": 8.1}, "Ga2": {"Vzz_1e21_V_per_m2": -0.93, "asymmetry": 0.0, "isotope": "69Ga", "quadrupole_coupling_size_MHz": 3.86, "highest_NQR_line_MHz": 1.93}}}, "ground_state": {"method": "r²SCAN", "program": "dft", "energy_above_hull_meV_per_atom": 38, "magnetic_order": "none"}, "notes_on_the_results": {"notes": ["By Löwdin's projections in the DFT code, Au's d orbitals hold 9.59 electrons, and dxy + dx²−y² − (dxz + dyz)/2 − dz² is +0.03, with z along the axis of Vzz. These counts move charge from anions to cations, so they compare only between sites with like neighbours, and to about 0.03 electron. A positive imbalance makes Vzz more positive, but uneven p orbitals, which aren't counted, often outweigh it.", "The gradient at Au is less sure than the known error says. Those of linear gold(I) were 11 to 38% too small, and those of square-planar gold(III) up to 1.9 mm/s off, most of all where the measured one is near zero.", "At Y, Cu, Ga1 and Ga2, a coarser mesh of k-points may change the gradient by up to a quarter, or by 0.04 × 10²¹ V/m² where it is small."]}, "run_times": {"this_property": ["r²SCAN single point with electric field gradients (10 atoms, 2,250 k-points): 3.1 min on 4 vCPUs (Intel Xeon).", "r²SCAN single point with electric field gradients on a coarser k-mesh as a check (10 atoms, 1,024 k-points): 38 s on 4 vCPUs (Intel Xeon).", "r²SCAN single point (10 atoms, 486 k-points): 30 s on 4 vCPUs (AMD EPYC).", "Together these used 17 vCPU-minutes."]}}